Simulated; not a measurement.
{"formula": "BaAsSe3", "space_group": "P2_1/c", "property": "doping limits", "method": {"name": "r²SCAN+rVV10 supercells of the charged native defects, at one k-point, corrected for their size, and set against HSE06's band edges", "program": "VASP 6.6.1, with our DFT code for the band edges and the permittivity, and pydefect 0.10.1 for the correction", "known_error": "Where two crystals' limits differed by 0.75 eV or more, the one with the lower value had reached the higher measured carrier density in 26 of 26 p-type pairs, mostly against three oxides, and 36 of 47 n-type ones, and in wide gaps the limits can be too hopeful by 0.7 eV or more."}, "notes": ["The limits are from vacancies of Ba, As and Se; the vacancy of a whole As₂Se₆ group; interstitial Ba, As and Se; the antisites Ba on As, Ba on Se, As on Ba, As on Se, Se on Ba and Se on As. Net charges are in brackets, with any spin. The elements' usual charges are no guide here, so each is taken with its electrons paired at growing charges of both signs, up to one that is too great for it, and beyond 4 only as far as its ions' full charges lead. One that involves only Ba keeps its usual charge, though. Unpaired electrons are tried where one of those states has a level for them. A listed state needn't be the defect's stable one anywhere in the gap, and at a high charge may include carriers that the host traps beside it. A defect that rebuilds its bonds in a way that wasn't calculated may cost less, which would make a limit too hopeful. No group was calculated as an interstitial. The supercell has 60 atoms, and its images lie 10.9 Å apart. There, at one mean-value k-point, away from Γ, VASP relaxed 210 defect structures with PBEsol, and then, with r²SCAN+rVV10, each defect's best at each charge that it held. A relaxation stops, often at its first step in the second functional, once it is predicted to gain under 4 meV more in the first or 8 meV in the second, and that gain is counted. One that runs out of steps may have up to 50 meV left. The size correction (after Kumagai and Oba) uses a static permittivity of 9.6 to 11.0 by axis.", "A limit is the Fermi level at which the first of these native defects costs nothing, and says nothing of whether a dopant dissolves or is shallow.", "The remaining notes are on the crystal's structure and ground state.", "The gap in r²SCAN+rVV10 is typically 20 to 30% too narrow, by our tests."], "values": {"host_band_gap_eV": 2.42, "p_type_limit_above_valence_band_eV": null, "n_type_limit_below_conduction_band_eV": null, "growth_for_these_limits": "the best for each doping"}, "structure": {"cell": {"a": 7.187, "b": 8.158, "c": 12.392, "beta": 124.15}, "sites": [["Ba", "4e", 0.207, 0.1025, 0.2495], ["As", "4e", 0.1257, 0.614, 0.067], ["Se", "4e", 0.1269, 0.1938, 0.9536], ["Se", "4e", 0.2936, 0.7083, 0.965], ["Se", "4e", 0.3602, 0.5047, 0.2722]], "relaxed_in": "r²SCAN+rVV10", "starting_structure": "a calculated one from the Alexandria database"}, "ground_state": {"method": "r²SCAN+rVV10", "program": "our DFT code", "energy_above_hull_meV_per_atom": 11, "magnetic_order": "none"}, "notes_on_the_results": {"notes": ["Aligned by the mean electrostatic potential, HSE06's valence-band top lies 0.28 eV below r²SCAN+rVV10's, and its conduction-band bottom 0.29 eV above r²SCAN+rVV10's, whose gap is 1.84 eV with the supercell's settings. HSE06 can make a gap this wide too narrow, and both limits too hopeful. In our tests the limits were up to 0.7 eV too hopeful in main-group oxides and nitrides, and the gaps fell shortest in salts, while those of titanates and a tantalate were about right. The chemical potentials are bounded by the crystal's competing phases, calculated in our DFT code with r²SCAN+rVV10 at 0 K. Any lower form of its own formula is ignored. These energies put the crystal 11 meV per atom above its competing phases of other formulas, which is within the functional's error, so it is taken as level with them, which narrows the chemical potentials' range or fixes them.", "p-type limit: not settled, since the whole cell rearranged around one form of interstitial As (5+) and one form of As on Se (5+), which might pin first. The structures that did settle put it at 0.07 eV or more, counted from the valence-band top into the gap. With the Fermi level at that value, Se on As (+) costs nothing. This is with chemical potentials, counted from the elements at 0 K, of −5.16 eV for Ba, −0.34 eV for As and 0.00 eV for Se, in equilibrium with elemental Se, solid Ba₂As₂Se₅ from the Materials Project and solid As₂Se₃ from the Materials Project.", "In that growth, with the Fermi level at the valence-band top, the formation energies, in the order in which the donors would pin it, are −0.07 eV for Se on As (+), −0.04 eV for the As vacancy (+), −0.11 eV for interstitial As (3+), −0.06 eV for interstitial Se (2+), 0.14 eV for interstitial As (2+, spin 1/2), 0.44 eV for As on Se (3+), 0.52 eV for interstitial Se (3+, spin 1/2), 0.72 eV for interstitial Se (4+), 0.48 eV for the Se vacancy (2+), 0.75 eV for As on Ba (3+), 1.06 eV for As on Se (4+, spin 1/2), 0.89 eV for Se on As (3+), 1.48 eV for As on Ba (4+, spin 1/2), 0.75 eV for As on Se (2+, spin 1/2), 1.93 eV for As on Se (5+), 0.39 eV for interstitial Se (+, spin 1/2), 0.79 eV for As on Ba (2+, spin 1/2), 1.28 eV for Se on Ba (3+, spin 1/2), 2.21 eV for interstitial As (5+), 1.34 eV for Ba on As (3+), 1.83 eV for Se on Ba (4+), 0.93 eV for interstitial Ba (2+), 1.52 eV for Ba on Se (3+, spin 1/2), 2.18 eV for Ba on Se (4+), 0.55 eV for As on Ba (+), 1.11 eV for Ba on Se (2+), 2.23 eV for the As₂Se₆ vacancy (4+), 1.13 eV for Se on Ba (2+), 0.78 eV for interstitial As (+), 1.06 eV for As on Se (+), 1.11 eV for the Se vacancy (+, spin 1/2), 2.43 eV for Ba on As (2+, spin 1/2), 1.52 eV for Se on Ba (+, spin 1/2), 5.33 eV for the As₂Se₆ vacancy (2+) and 3.20 eV for Ba on As (+). Where a defect costs more at a greater charge, by these energies it never takes that charge with the Fermi level in the gap. For As on Se (7+) there is only a rough estimate from PBEsol, by which it would pin the Fermi level later. Se on As (+) has 2 Se at 2.32 Å and 1 As at 2.57 Å, where As had 3 Se at 2.31 Å and 1 As at 2.47 Å (of which 1 Se is now 2.95 Å away), and one Se atom has moved 0.8 Å away from the defect's site.", "n-type limit: not settled, since the whole cell rearranged around one form of Se on Ba (4−), which might pin first. The structures that did settle put it at 0.40 eV or more, counted from the conduction-band bottom into the gap. With the Fermi level at that value, the Ba vacancy (2−) costs nothing. This is with chemical potentials, counted from the elements at 0 K, of −5.07 eV for Ba, −0.43 eV for As and 0.00 eV for Se, in equilibrium with elemental Se, solid Ba₂As₂Se₅ from the Materials Project and solid BaSe₃ from the Materials Project.", "In that growth, with the Fermi level at the conduction-band bottom, the formation energies, in the order in which the acceptors would pin it, are −0.79 eV for the Ba vacancy (2−), −0.42 eV for the As vacancy (3−), −0.50 eV for the As vacancy (4−, spin 1/2), −0.31 eV for Se on As (3−), −0.26 eV for interstitial Se (3−, spin 1/2), −0.16 eV for Se on As (2−, spin 1/2), −0.25 eV for Se on As (4−, spin 1/2), −0.28 eV for the As vacancy (5−), −0.08 eV for the Se vacancy (2−), −0.12 eV for interstitial Se (4−), −0.14 eV for Se on As (5−), 0.32 eV for Se on Ba (4−), 0.18 eV for the As vacancy (2−, spin 1/2), 0.21 eV for interstitial Se (2−), 0.34 eV for Se on Ba (3−, spin 1/2), 0.46 eV for As on Se (3−), 0.48 eV for Se on Ba (2−), 0.81 eV for interstitial As (3−), 0.28 eV for the As vacancy (−), 0.36 eV for Se on As (−), 0.95 eV for interstitial As (2−, spin 1/2), 0.54 eV for As on Se (−), 0.56 eV for interstitial Se (−, spin 1/2), 2.40 eV for Ba on As (3−), 0.96 eV for As on Ba (−), 0.99 eV for Se on Ba (−, spin 1/2), 1.12 eV for interstitial As (−), 1.15 eV for the Ba vacancy (−, spin 1/2), 3.14 eV for Ba on As (2−, spin 1/2) and 2.99 eV for Ba on As (−). Where a defect costs more at a greater charge, by these energies it never takes that charge with the Fermi level in the gap. For the Se vacancy (4−), the As₂Se₆ vacancy (2−), the As₂Se₆ vacancy (4−), a lower form of Ba on As (−), Ba on Se (2−), Ba on Se (4−), As on Ba (3−) and Se on As (7−) there is only a rough estimate from PBEsol, by which each would pin the Fermi level later. Around the Ba vacancy (2−), its 9 nearest Se (at first 3.34 to 4.01 Å away) move by up to 0.2 Å outwards and 0.1 Å inwards, and its 2 nearest As (at first 3.99 Å away) move about 0.05 Å inwards.", "The As vacancy (3+), the As vacancy (2+), the Se vacancy (4+), the Se vacancy (3+), interstitial As (4+) and Se on As (2+) are left out, since each doesn't hold that charge here, and takes electrons from the valence band or from distant atoms. The As₂Se₆ vacancy (3+), the Se vacancy (−) and As on Se (2−) are left out, since each doesn't hold that charge here, and gives electrons to the conduction band or to distant atoms. Whether a defect holds a charge was tested only in PBEsol or r²SCAN, so a state that is left out might be held with the Fermi level between r²SCAN's band edge and HSE06's. A hole or an electron in a wide orbital that is made of a band's own states is taken to move with that band's edge from r²SCAN to HSE06. The formation energies above include that change, which is 0.59 eV for the As₂Se₆ vacancy (2+), 0.28 eV for interstitial Se (3+, spin 1/2), 0.57 eV for Ba on Se (4+), 0.28 eV for Ba on Se (3+, spin 1/2), 0.28 eV for As on Ba (2+, spin 1/2), 0.28 eV for As on Ba (4+, spin 1/2), 0.57 eV for As on Se (5+), 0.28 eV for As on Se (4+, spin 1/2) and 0.28 eV for the Ba vacancy (−, spin 1/2)."]}, "run_times": {"this_property": ["Our DFT code, r²SCAN single point (20 atoms, 24 k-points): 21 s on 4 vCPUs (AMD EPYC).", "Our DFT code, r²SCAN single point (20 atoms, 72 k-points): 15 s on 16 vCPUs (AMD EPYC).", "Our DFT code, r²SCAN single point with band energies, 4 runs (20 atoms): from 12 s (36 k-points, bands at 4 k-points) to 21 s (24 k-points, bands at 36 k-points) on 16 vCPUs (AMD EPYC), summing to 71 s.", "Our DFT code, HSE06 single point with band energies (20 atoms, 24 k-points, bands at 5 k-points): 5.6 min on 32 vCPUs (AMD EPYC).", "Our DFT code, r²SCAN DFPT Γ-point phonons, permittivity and Born charges with their ground state (20 atoms, 24 k-points, further k-points of its own for the field's response): 2.4 min on 16 vCPUs (AMD EPYC).", "pydefect, finite-size charge corrections, 276 runs: 2 to 3 s each on 4 vCPUs, summing to 11 min.", "Our DFT code, r²SCAN DFPT permittivity and Born charges with their ground state (20 atoms, 24 k-points, further k-points of its own for the field's response): 40 s on 16 vCPUs (AMD EPYC).", "Our DFT code, RPA@r²SCAN dielectric matrix at one q-point with its ground state (20 atoms, 2 k-points, 2,508 empty bands, 100 eV screening cutoff): 4.3 min on 16 vCPUs (Intel Xeon).", "Our DFT code, DD-RSH-CAM single point (20 atoms, 24 k-points): 4.5 min on 32 vCPUs (Intel Xeon).", "Our DFT code, DD-RSH-CAM's screened stand-in single point with band energies (20 atoms, 24 k-points, bands at 5 k-points): 4.1 min on 32 vCPUs (AMD EPYC).", "Its runs, timed or not, include those on the perfect crystal, and any on an element, but not those behind its hull of competing phases."]}}